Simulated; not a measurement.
{"formula": "Na3Fe5O9", "space_group": "C2/c", "property": "orbital make-up of the electronic states", "method": {"name": "r²SCAN+U (U = 2.5 eV on Fe), with Löwdin's projections of the states", "program": "our DFT code", "known_error": "In our tests on eleven compounds of Cr to Ni, VASP's U, which acts on other orbitals than our DFT code's, gave the d states 1 to 9 points more of the valence edge, in one made the lowest empty state another band's, and moved the d states' centre up by up to 0.4 eV and the anion's p down by up to 0.6 in the five where those were compared, while another choice of orbitals often changes a share by 10 to 60% of itself."}, "notes": ["Our DFT code projects the states on free atoms' orbitals, made orthogonal by Löwdin's method, and our own script averages over energy, so counts and shares are approximate.", "A shell's centre is the mean energy of the middle 80% of its filled states, over all its element's atoms, and its marks are the means around their 10% and 90% points. Its count includes its share of the bonds, so a formally empty shell has one too.", "What a shell has below the lowest energy that is counted, as in the 2s bands of N, O and F, is left out, so its count can be short.", "Energies are from the valence-band top, and states are counted down to −12 eV. A shell may have gaps between its marks, so its centre is a mean and needn't be a level. Weight in a distant band can pull a mark far out, and the centre too.", "The U lowers the filled states of the shell that it acts on and raises the empty ones, so these figures depend on its size.", "The shares of the highest filled and the lowest empty state are means over any states that are degenerate with them. Those within 0.3 eV can differ, since a flatter band nearby can outweigh that state.", "The rest of the states lies in shells that aren't named, such as most elements' outer s, or in no orbital, as between the atoms. Most metals' empty p shells aren't projected on, so their neighbours' counts and shares take in part of that weight.", "The remaining notes are on the crystal's structure and ground state.", "A non-collinear magnetic order, of which none was calculated, may be lower.", "In our tests on oxides, the gap in r²SCAN with a U missed measured ones by 0.5 eV on average, and was about as often too wide as too narrow.", "r²SCAN+U can choose the wrong magnetic order, or give one to a crystal that really has none."], "caution": "The crystal's structure or ground state is in some doubt; see the notes after the results.", "values": {"filled_shells": {"Fe 3d": {"electrons_per_atom": 5.7, "centre_eV": -5.15, "lower_mark_eV": -6.6, "upper_mark_eV": -1.4}, "O 2p": {"electrons_per_atom": 5.2, "centre_eV": -2.55, "lower_mark_eV": -5.4, "upper_mark_eV": -0.7}}, "shares_within_0.3_eV_of_the_valence_band_top_percent": {"O 2p": 74, "Fe 3d": 23, "the rest": 3}, "shares_within_0.3_eV_of_the_conduction_band_bottom_percent": {"Fe 3d": 92, "O 2p": 6, "the rest": 2}, "shares_of_the_highest_filled_state_percent": {"O 2p": 77, "Fe 3d": 20, "the rest": 3}, "shares_of_the_lowest_empty_state_percent": {"Fe 3d": 92, "O 2p": 6, "the rest": 2}}, "structure": {"cell": {"a": 13.425, "b": 12.045, "c": 5.313, "beta": 89.34}, "sites": [["Na", "4e", 0, 0.0941, 0.25], ["Na", "8f", 0.2371, 0.4216, 0.7331], ["Fe", "4e", 0, 0.5654, 0.25], ["Fe", "8f", 0.1162, 0.1784, 0.7175], ["Fe", "8f", 0.1401, 0.3391, 0.2176], ["O", "4e", 0, 0.9061, 0.25], ["O", "8f", 0.0828, 0.4483, 0.4292], ["O", "8f", 0.094, 0.3163, 0.8848], ["O", "8f", 0.1354, 0.2016, 0.3737], ["O", "8f", 0.2298, 0.1078, 0.8307]], "relaxed_in": "r²SCAN+U (U = 2.5 eV on Fe)", "starting_structure": "a measured one from the Crystallography Open Database"}, "ground_state": {"method": "r²SCAN+U", "program": "our DFT code", "energy_above_hull_meV_per_atom": 10, "magnetic_order": "antiferromagnetic"}, "notes_on_the_results": {"notes": ["The remaining notes are on the crystal's structure and ground state.", "In its magnetic order, a distortion shifts atoms by up to 0.04 Å, which is averaged out in the structure that is given."]}, "run_times": {"this_property": ["Our DFT code, r²SCAN+U single point with density of states (34 atoms, 45 k-points, 539-point k-mesh for the density of states, spin-polarised): 11 min on 16 vCPUs (AMD EPYC)."]}}